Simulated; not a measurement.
{"formula": "GdOI", "space_group": "P4/nmm", "property": "one free layer's structure and bands, and the energy to peel it off the crystal", "method": {"name": "r²SCAN+rVV10, with HSE06 for the gap that is marked so", "program": "dft", "known_error": "Layers with moments or a Hubbard U are all but untested against measurement, and in our tests of r²SCAN+rVV10 on others its exfoliation energies lay within the wide scatter of measurements for three crystals and 35% under the one measurement for a fourth, the gaps of 11 monolayers were on average a fifth narrower than tunnelling spectra give on a substrate (which itself narrows them), and the ionisation energies of three dichalcogenides were within 0.15 eV of the usual values on a substrate, so that with the narrow gaps their affinities came out 0.4 to 0.6 eV too large, while wide-gap BN's ionisation energy was 1.5 eV too small. Those tests were all without HSE06."}, "notes": ["The layer's other figures leave out spin–orbit coupling.", "The free layer keeps the order of spins that it has within the crystal, and no other was tried.", "The shortest contact between the crystal's layers is I–I.", "The layer was relaxed with about 14 Å of vacuum between its images, keeping its symmetry, and wasn't tested for distortions or unstable vibrations. Its cell is converged to about 0.3% by its stress, with any steps made between relaxations in fixed cells.", "The space group and the ground state are the bulk crystal's, as are the sizes of the errors in the later notes, though their warnings about the method hold for the layer too.", "The remaining notes are on the crystal's structure and ground state.", "The gap in r²SCAN+rVV10 is typically 20 to 30% too narrow, by our tests.", "With spin–orbit coupling a gap in r²SCAN+rVV10 is usually too narrow, so it needn't be nearer the real one than the gap without.", "r²SCAN+rVV10 can choose the wrong magnetic order, or give one to a crystal that really has none."], "caution": "Some of these results are doubtful; see the notes after them.", "structure": {"free_layer": {"layer_group_in_its_standard_setting": "p4/nmm", "cell": {"a": 3.964, "b": 3.964, "gamma": 90.0}, "columns": ["element", "x", "y", "height_Å", "moment_within_its_sphere_μB"], "atoms": [["Gd", 0.5, 0.5, -1.122, -6.85], ["Gd", 0.0, 0.0, 1.122, 6.85], ["O", 0.0, 0.5, 0.0, 0.0], ["O", 0.5, 0.0, 0.0, 0.0], ["I", 0.0, 0.0, -3.006, 0.02], ["I", 0.5, 0.5, 3.006, -0.02]], "relaxed_in": "r²SCAN+rVV10"}, "bulk_crystal": {"origin_choice": 2, "cell": {"a": 3.964, "c": 9.193}, "sites": [["Gd", "2c", 0.25, 0.25, 0.122], ["O", "2a", 0.75, 0.25, 0], ["I", "2c", 0.25, 0.25, 0.6741]], "relaxed_in": "r²SCAN+rVV10", "starting_structure": "a calculated one from the Alexandria database"}}, "values": {"exfoliation_energy_meV_per_Å2": 16.5, "exfoliation_energy_meV_per_atom": 43, "layer_band_gap_eV": 3.54, "layer_gap_is_direct": false, "layer_least_direct_gap_eV": 3.65, "layer_valence_top_at": "a point 0.8 of the way from Γ to X", "layer_conduction_bottom_at": "Γ", "layer_band_gap_hse06_eV": 4.59, "layer_band_gap_with_spin_orbit_eV": 3.29, "layer_ionisation_energy_eV": 6.67, "layer_electron_affinity_eV": 3.13, "layer_magnetic_order": "antiferromagnetic", "layer_thickness_between_outermost_nuclei_Å": 6.01, "layer_strain_when_freed_percent": 0.0, "layer_spacing_in_the_crystal_Å": 9.19, "shortest_contact_between_layers_Å": 4.25}, "ground_state": {"method": "r²SCAN+rVV10", "program": "dft", "energy_above_hull_meV_per_atom": 0, "magnetic_order": "antiferromagnetic"}, "notes_on_the_results": {"notes": ["Where the edges lie is less sure than the gap, since other valleys may come close.", "In HSE06, by the DFT code, at the same positions and without spin–orbit coupling, the layer's gap is 4.59 eV. The crystal's gap in HSE06 is 4.51 eV.", "In the DFT code's r²SCAN+rVV10, the layer's gap is 3.29 eV with spin–orbit coupling and 3.54 eV without. The run with the coupling was started with the spins along the layer's normal.", "The remaining notes are on the crystal's structure and ground state.", "Learned potentials relaxed some other structures of this formula and put them higher, and DFT didn't calculate them, so one may still be lower."]}, "run_times": {"this_property": ["r²SCAN+rVV10 single point, 4 runs (6 atoms, spin-polarised): from 12 s to 23 s (both of those: 108 k-points) on 4 vCPUs, summing to 65 s.", "r²SCAN+rVV10 relaxation in a fixed cell, 2 runs (6 atoms, 36 k-points, spin-polarised, cell with vacuum): 11 s (4 steps) and 24 s (5 steps) on 4 vCPUs.", "r²SCAN+rVV10 single point with band energies, 2 runs (6 atoms, 36 k-points, bands at 48 k-points, spin-polarised, cell with vacuum): 10 to 15 s each on 16 vCPUs (AMD EPYC).", "r²SCAN+rVV10 single point with band energies, 3 runs (6 atoms, spin-polarised, cell with vacuum): from 14 s (36 k-points, bands at 19 k-points) to 17 s (25 k-points, bands at 11 k-points) on 4 vCPUs, summing to 47 s.", "HSE06 single point with band energies, 3 runs (6 atoms, spin-polarised): from 17 s (36 k-points, bands at 4 k-points) to 31 s (25 k-points, bands at 3 k-points, cell with vacuum) on 16 vCPUs (AMD EPYC), summing to 72 s.", "r²SCAN+rVV10+SOC single point with band energies, 2 runs (6 atoms, 25 k-points, cell with vacuum): 11 s (bands at 11 k-points) and 11 s (with a search for the band edges over many further k-points) on 16 vCPUs.", "Together these used 42 vCPU-minutes."]}}